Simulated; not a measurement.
{"formula": "Be2(BO3)(OH)·H2O", "space_group": "P1", "property": "orbital make-up of the electronic states", "method": {"name": "r²SCAN+rVV10, with Löwdin's projections of the states", "program": "our DFT code", "known_error": "In our tests on 61 crystals, our DFT code and VASP agreed within 0.05 eV on a centre and 1 point on a share nine times in ten, but another choice of orbitals often changes a share by 10 to 60% of itself, and typically moves a centre by 0.1 eV, or by 0.3 for an early metal's d and 0.7 for a metal's p."}, "notes": ["Our DFT code projects the states on free atoms' orbitals, made orthogonal by Löwdin's method, and our own script averages over energy, so counts and shares are approximate.", "A shell's centre is the mean energy of the middle 80% of its filled states, over all its element's atoms, and its marks are the means around their 10% and 90% points. Its count includes its share of the bonds, so a formally empty shell has one too.", "What a shell has below the lowest energy that is counted, as in the 2s bands of N, O and F, is left out, so its count can be short.", "Energies are from the valence-band top, and states are counted down to −12 eV. A shell may have gaps between its marks, so its centre is a mean and needn't be a level. Weight in a distant band can pull a mark far out, and the centre too.", "The shares of the highest filled and the lowest empty state are means over any states that are degenerate with them. Those within 0.3 eV can differ, since a flatter band nearby can outweigh that state.", "The remaining notes are on the crystal's structure and ground state.", "The gap in r²SCAN+rVV10 is typically 20 to 30% too narrow, by our tests."], "caution": "Some of these results are doubtful; see the notes after them.", "structure": {"cell": {"a": 4.413, "b": 4.427, "c": 5.241, "alpha": 91.36, "beta": 91.08, "gamma": 119.84}, "sites": [["Be", "1a", 0, 0, 0], ["Be", "1a", 0.3391, 0.678, 0.2064], ["H", "1a", 0.1253, 0.8639, 0.6099], ["H", "1a", 0.2359, 0.4684, 0.583], ["H", "1a", 0.7478, 0.8681, 0.6072], ["B", "1a", 0.6704, 0.3404, 0.0981], ["O", "1a", 0.3456, 0.6987, 0.5123], ["O", "1a", 0.3617, 0.0321, 0.1011], ["O", "1a", 0.6708, 0.6499, 0.101], ["O", "1a", 0.9797, 0.3398, 0.0917], ["O", "1a", 0.9941, 0.9798, 0.6845]], "relaxed_in": "r²SCAN+rVV10", "starting_structure": "a calculated one from the Open Quantum Materials Database"}, "values": {"filled_shells": {"H 1s": {"electrons_per_atom": 0.4, "centre_eV": -5.75, "lower_mark_eV": -7.1, "upper_mark_eV": -3.2}, "B 2p": {"electrons_per_atom": 1.1, "centre_eV": -4.42, "lower_mark_eV": -6.2, "upper_mark_eV": -2.0}, "O 2p": {"electrons_per_atom": 5.0, "centre_eV": -2.96, "lower_mark_eV": -6.5, "upper_mark_eV": -0.4}}, "shares_within_0.3_eV_of_the_valence_band_top_percent": {"O 2p": 97, "H 1s": 1, "the rest": 2}, "shares_within_0.3_eV_of_the_conduction_band_bottom_percent": {"H 1s": 26, "O 2p": 3, "the rest": 71}, "shares_of_the_highest_filled_state_percent": {"O 2p": 98, "the rest": 1}, "shares_of_the_lowest_empty_state_percent": {"H 1s": 29, "O 2p": 1, "the rest": 70}}, "ground_state": {"method": "r²SCAN+rVV10", "program": "our DFT code", "energy_above_hull_meV_per_atom": 0, "magnetic_order": "none"}, "notes_on_the_results": {"notes": ["The rest of the states lies in shells that aren't named, such as most elements' outer s, or in no orbital, as between the atoms. At the conduction-band bottom it is so large that the named shells are a poor description."]}, "run_times": {"this_property": ["Our DFT code, r²SCAN+rVV10 single point with density of states (11 atoms, 245 k-points, 2,475-point k-mesh for the density of states): 32 s on 16 vCPUs (Intel Xeon)."]}}